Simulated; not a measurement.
{"formula": "Sr2AgAu3As4", "space_group": "P-4m2", "property": "Bader charges", "method": {"name": "r²SCAN, with Bader's analysis of the density", "program": "our DFT code", "known_error": "In our tests on over 100 crystals, our DFT code's and VASP's mean charges of an element differed by 0.01 e in the median, and by about 0.3 e at most, in perchlorates, where our DFT code's match a calculation with all the electrons."}, "notes": ["Sites are numbered by element in the order of the structure's list, and are given only where an element's atoms differ by 0.05 e or more.", "A Bader charge is not an oxidation state: in a salt it's usually smaller, and in an alloy it also counts how the atoms share the space.", "Our own script averages the atoms' charges, and gives any maximum of the density on a bond between two like atoms of a non-metal or metalloid to those atoms.", "Electrons between the atoms, as in an electride, count as an atom's unless the density has a maximum there.", "The values leave out spin–orbit coupling."], "values": {"mean_charges_e": {"Sr": 1.49, "Ag": 0.03, "Au": -0.56, "As": -0.34}, "charges_of_unlike_sites_e": {"Au1": -0.46, "Au2": -0.6, "As1": -0.17, "As2": -0.16, "As3": -0.51}, "mean_basin_volumes_Å3": {"Sr": 19.3, "Ag": 20.0, "Au": 24.5, "As": 22.5}}, "structure": {"cell": {"a": 4.524, "c": 10.847}, "sites": [["Sr", "2g", 0, 0.5, 0.2477], ["Ag", "1a", 0, 0, 0], ["Au", "1b", 0.5, 0.5, 0], ["Au", "2g", 0, 0.5, 0.6305], ["As", "1c", 0.5, 0.5, 0.5], ["As", "1d", 0, 0, 0.5], ["As", "2g", 0, 0.5, 0.8629]], "relaxed_in": "r²SCAN", "starting_structure": "a calculated one from the Alexandria database"}, "ground_state": {"method": "r²SCAN", "program": "our DFT code", "energy_above_hull_meV_per_atom": 92, "magnetic_order": "none"}, "run_times": {"this_property": ["Our DFT code, r²SCAN single point with Bader charges (10 atoms, 384 k-points): 77 s on 4 vCPUs (Intel Xeon)."]}}